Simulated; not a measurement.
{"formula": "La2Pd3ZnSi4", "space_group": "P-4m2", "property": "electric field gradients and quadrupole couplings", "method": {"name": "r²SCAN", "program": "our DFT code", "known_error": "In our tests on 74 crystals, 83 quadrupole couplings of various elements lay typically 10% from the measured ones, and within 25% four times in five, though small ones can be far off."}, "notes": ["The gradients are for atoms at rest. Vzz is the tensor's principal value of largest size. A coupling is the size of eQVzz/h, for the isotope's tabulated quadrupole moment Q (Stone, IAEA, INDC(NDS)-0833, 2021). A site's number counts its element's sites in the structure's order."], "caution": "Some of these results are doubtful; see the notes after them.", "values": {"sites": {"La": {"Vzz_1e21_V_per_m2": 5.22, "asymmetry": 0.59, "Vzz_axis": "along c", "isotope": "139La", "quadrupole_coupling_size_MHz": 26.0, "highest_NQR_line_MHz": 5.37}, "Pd1": {"Vzz_1e21_V_per_m2": -3.95, "asymmetry": 0.0, "isotope": "105Pd", "quadrupole_coupling_size_MHz": 63.1, "highest_NQR_line_MHz": 18.9}, "Pd2": {"Vzz_1e21_V_per_m2": -1.41, "asymmetry": 0.01, "isotope": "105Pd", "quadrupole_coupling_size_MHz": 22.6, "highest_NQR_line_MHz": 6.77}, "Zn": {"Vzz_1e21_V_per_m2": -2.8, "asymmetry": 0.0, "isotope": "67Zn", "quadrupole_coupling_size_MHz": 8.27, "highest_NQR_line_MHz": 2.48}, "Si1": {"Vzz_1e21_V_per_m2": -3.94, "asymmetry": 0.0}, "Si2": {"Vzz_1e21_V_per_m2": -3.74, "asymmetry": 0.0}, "Si3": {"Vzz_1e21_V_per_m2": -0.81, "asymmetry": 0.83}}}, "structure": {"cell": {"a": 4.257, "c": 10.14}, "sites": [["La", "2g", 0, 0.5, 0.253], ["Pd", "1a", 0, 0, 0], ["Pd", "2g", 0, 0.5, 0.6189], ["Zn", "1b", 0.5, 0.5, 0], ["Si", "1c", 0.5, 0.5, 0.5], ["Si", "1d", 0, 0, 0.5], ["Si", "2g", 0, 0.5, 0.8645]], "relaxed_in": "r²SCAN", "starting_structure": "a calculated one from the Alexandria database"}, "ground_state": {"method": "r²SCAN", "program": "our DFT code", "energy_above_hull_meV_per_atom": 20, "magnetic_order": "none"}, "notes_on_the_results": {"notes": ["The gradient at Pd1 and Pd2 is what is left of large parts that cancel. In our repeats of gradients over 0.3 × 10²¹ V/m² that passed our other checks, our DFT code's and VASP's sizes differed by over a quarter at 3 of 36 sites of Pd and 12 of 55 of Pt.", "At Pd1, Pd2, Zn, Si1, Si2 and Si3, a coarser mesh of k-points may change the gradient by up to a quarter, or by 0.04 × 10²¹ V/m² where it is small.", "Where the asymmetry is near 1, Vzz's sign and axis say little."]}, "run_times": {"this_property": ["Our DFT code, r²SCAN single point with electric field gradients (10 atoms, 2,250 k-points): 25 s on 16 vCPUs (AMD EPYC).", "Our DFT code, r²SCAN single point with electric field gradients (10 atoms, 1,024 k-points): 41 s on 4 vCPUs (AMD EPYC).", "Together these used 9.4 vCPU-minutes."]}}